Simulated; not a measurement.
{"material": "amorphous SiO₂/largely crystalline HfO₂ with an oxide layer of In, at 10.9×10¹⁴ cations/cm²", "family": "thinner and thicker dipole layers between amorphous silica and largely crystalline hafnia", "design": {"dopant": "In", "codopant": null, "share": 50, "cations": 12}, "added_cations_1e14_per_cm2": {"In": 10.88}, "method": "Learned potentials made this structure. NEP89 quenched the two films, and PET-MAD relaxed them, and then, with every mass set to 25 u, melted the middle of the stack at 5000 K, held it at 3200 K for 4.5 ps, cooled it to 1400 K in 9 ps and then to 100 K, and relaxed it. r²SCAN at 500 eV (PAW, Γ point, dipole correction) then relaxed it for up to 12 steps, towards 0.12 eV/Å. Atoms tagged 0 stayed where the potentials put them, and those tagged 2 moved as one body. The undoped stacks' and crystalline oxides' values were calculated beforehand in the DFT code, with the same PAW files. A threshold shift is the vacuum step of a blank, which is the same stack with a layer of HfO₂, less this stack's. The blank's layer has as many cations as this one. What HSE06 adds to the blank is taken from a blank with eight. No cell was tested for whether bonds still join the silica to the hafnia.", "check_against_measurements": "At this dose the method failed its check. With La, Al and Y, mean shifts from the blank were 0.37 V off, where predicting no shift gives 0.29, though the three came out in the measured order. From the stack with no layer, which wasn't the check's zero, they were 0.20 V off. The measured values were interpolated or scaled from other doses, and the other elements and quantities are unchecked at this one. No measured shift was compared for In.", "limits": "There is no silicon channel, gate metal or fixed charge, and the layer was put at the interface by hand. The potentials have no explicit long-range electrostatics. PET-MAD's energies favour large dipoles more than r²SCAN's do, so it probably exaggerates differences between layers. The slab's free faces can set its gap. The melt's height is fixed by an assumed volume for each oxide, which the added thickness mostly repeats.", "note": "This is one small glass. Its step scatters from glass to glass by 0.6 to 1.2 V, depending on the layer, so only the mean of many is a prediction. A state's shares are as the DFT code divides it among the atoms, and another division would give other shares.", "zero_of_the_shifts": "The blank only adds HfO₂ to HfO₂, which should shift nothing, yet its vacuum step lies 0.41 ± 0.05 V from that of the stack with no layer, for an unknown cause. So the zero of these shifts is unsure by about that much, and those from the blank were mostly more negative than the measured ones. This layer's mean shift is negative from the blank and positive from the stack with no layer, so the calculation doesn't show which way it moves a threshold.", "threshold_shift_of_all_cells_V": {"mean": -0.212, "standard_error": 0.07, "cells": 126, "mean_from_the_stack_with_no_layer": 0.197}, "r2SCAN": {"vacuum_step_hafnia_less_silica_eV": -2.063, "slab_gap_eV": 2.783, "highest_filled_state_shares": {"Si": 0.01, "O": 0.94, "Hf": 0.0, "In": 0.05}, "lowest_empty_state_shares": {"Si": 0.04, "O": 0.57, "Hf": 0.02, "In": 0.37}, "threshold_shift_V": 0.559, "largest_force_left_eV_per_angstrom": 0.082, "dopants": {"In": {"effective_coordination_number": 4.74, "oxygen_bond_angstrom": 2.127, "share_of_its_oxygens_on_Si": 0.49, "share_of_its_oxygens_on_Hf": 0.43}}, "Si_O_Si_bridges": 39, "oxygens_on_one_Si": 18, "O_O_bonds": 0}, "structure_from_the_learned_potentials": {"cell_angstrom": [10.5, 10.5, 30.0], "elements": "Si O Si O O O O O O Si O O Si O O O Si O O O Si O O O Si O O O O O Si O Si Si Si Si Si Si O O O O O Si Si O O O Si O O Si O Si Si O O Si O Si O O O O Si O O O O O Si O O Hf O O O O O O O O Hf Hf O Hf O O Hf O O O O O O O O O Hf Hf Hf Hf Hf Hf Hf O Hf O O O O O Hf Hf Hf Hf O O O Hf O O O Hf O O O Hf O O O O O Hf Hf O O O O Hf O Hf O O O In In O In In O In O O O O O O O O O In O In O O O O In In In O In In", "tags": "001010011000010001111111000001010000111000110110110101100110010001101110211221221112112121212112221212111221111211212211222211222212122112121221111111111111111111111111111111", "positions_angstrom": [[4.132, 8.754, 5.808], [2.688, 8.373, 5.107], [8.843, 10.172, 13.768], [7.721, 10.191, 6.17], [7.471, 9.81, 12.948], [3.812, 10.216, 6.416], [1.936, 1.716, 5.927], [4.174, 3.166, 10.04], [3.064, 6.626, 15.854], [5.612, 3.394, 6.52], [0.353, 2.418, 8.017], [10.269, 0.332, 6.523], [8.254, 7.881, 8.344], [9.664, 2.854, 10.187], [8.756, 3.938, 7.779], [3.432, 5.638, 8.227], [9.342, 2.672, 8.61], [1.744, 2.132, 10.511], [4.907, 3.655, 15.586], [6.563, 2.122, 10.488], [3.824, 3.534, 14.383], [6.694, 4.69, 10.159], [1.308, 0.048, 15.114], [1.163, 6.455, 9.645], [0.407, 1.832, 6.478], [3.043, 1.366, 8.196], [9.001, 9.326, 8.327], [4.945, 4.82, 6.097], [0.233, 7.231, 5.428], [5.84, 8.93, 10.929], [9.237, 6.753, 5.867], [3.483, 7.701, 9.78], [8.638, 3.799, 6.152], [2.546, 6.866, 8.852], [3.883, 5.871, 6.672], [1.753, 7.31, 5.954], [0.374, 5.952, 10.953], [1.669, 9.032, 15.749], [3.932, 0.662, 10.595], [9.83, 2.774, 5.651], [2.514, 5.866, 5.776], [5.71, 3.415, 8.125], [0.064, 2.664, 12.647], [9.384, 2.765, 13.791], [7.04, 8.724, 5.951], [7.107, 6.299, 12.106], [8.94, 9.669, 15.274], [8.46, 1.379, 8.132], [5.794, 3.348, 9.747], [4.798, 9.917, 12.99], [4.424, 7.41, 6.697], [0.788, 8.445, 12.964], [5.634, 8.903, 5.146], [7.708, 5.892, 10.643], [0.517, 3.021, 11.128], [9.16, 6.843, 7.49], [8.917, 5.226, 5.439], [3.198, 1.872, 9.784], [7.772, 7.226, 9.72], [3.354, 1.25, 6.628], [6.888, 8.104, 7.472], [0.536, 7.079, 12.129], [7.098, 3.296, 5.855], [4.581, 2.198, 6.116], [8.854, 0.055, 7.282], [10.144, 2.919, 15.256], [2.109, 9.258, 12.399], [1.863, 7.658, 7.574], [9.297, 5.56, 10.769], [4.627, 4.089, 13.106], [2.001, 5.45, 16.034], [8.114, 7.74, 5.204], [9.214, 1.51, 24.839], [6.974, 1.533, 19.489], [8.113, 5.001, 21.213], [6.405, 1.507, 24.889], [9.215, 5.012, 24.837], [3.336, 9.281, 15.724], [1.475, 3.258, 23.078], [3.97, 8.508, 24.84], [2.852, 8.569, 21.209], [2.883, 3.234, 19.394], [1.471, 8.466, 19.418], [0.009, 10.256, 24.466], [0.321, 3.408, 19.09], [4.324, 3.224, 20.79], [3.965, 1.514, 24.835], [8.14, 3.27, 19.353], [7.842, 1.509, 23.366], [5.341, 8.381, 20.423], [4.006, 6.758, 22.88], [0.137, 8.398, 20.944], [9.221, 8.51, 24.84], [5.604, 3.076, 19.008], [5.343, 5.116, 20.58], [3.962, 5.012, 24.841], [6.404, 5.008, 24.89], [4.0, 3.265, 22.88], [6.897, 4.924, 19.098], [5.259, 6.759, 24.466], [6.896, 8.65, 19.011], [2.594, 5.01, 23.364], [9.536, 3.354, 20.82], [9.292, 6.76, 20.767], [4.147, 6.78, 20.798], [6.725, 3.259, 23.076], [0.012, 6.759, 24.462], [5.431, 1.506, 21.02], [8.575, 8.433, 17.692], [8.138, 1.5, 21.23], [0.151, 5.082, 21.008], [9.251, 3.258, 22.882], [1.612, 5.019, 19.538], [1.434, 1.529, 19.312], [7.842, 5.009, 23.366], [4.217, 10.294, 20.725], [9.254, 10.257, 22.882], [1.156, 5.009, 24.887], [7.623, 6.779, 19.421], [9.5, 10.203, 20.825], [1.155, 1.508, 24.893], [6.411, 8.51, 24.892], [6.728, 10.258, 23.074], [5.255, 3.259, 24.464], [7.928, 1.521, 17.478], [0.33, 10.206, 19.241], [6.73, 6.76, 23.079], [5.262, 10.257, 24.464], [1.478, 10.259, 23.078], [4.005, 10.256, 22.883], [8.135, 8.537, 21.228], [9.255, 6.76, 22.88], [5.554, 0.059, 18.979], [2.598, 8.51, 23.366], [2.591, 1.509, 23.367], [2.861, 1.388, 21.133], [2.856, 5.012, 21.234], [1.481, 6.761, 23.072], [0.188, 6.678, 19.048], [0.005, 3.258, 24.466], [8.235, 3.876, 13.652], [7.847, 8.509, 23.367], [1.162, 8.507, 24.889], [2.798, 6.795, 19.3], [2.281, 4.686, 17.47], [1.535, 2.054, 15.775], [6.113, 0.427, 11.49], [10.025, 9.448, 12.876], [3.742, 9.164, 11.034], [9.264, 10.381, 17.187], [8.747, 1.284, 13.697], [6.273, 8.134, 12.85], [2.388, 4.233, 14.937], [5.576, 8.526, 17.425], [0.151, 1.574, 20.869], [2.882, 10.118, 19.109], [1.099, 8.639, 17.199], [8.417, 5.029, 17.489], [3.184, 1.652, 17.17], [1.141, 8.092, 14.521], [3.13, 2.042, 14.21], [5.026, 6.869, 16.307], [8.099, 10.276, 19.345], [4.171, 3.59, 17.516], [5.454, 5.43, 17.757], [0.437, 5.778, 15.98], [0.304, 1.484, 17.437], [1.067, 4.534, 11.282], [9.624, 6.754, 17.172], [9.277, 3.134, 17.282], [3.106, 0.019, 13.866], [6.004, 6.781, 14.467], [4.184, 10.236, 17.401], [6.472, 4.882, 13.6]]}, "structure_after_r2SCAN": {"cell_angstrom": [10.5, 10.5, 30.0], "elements": "Si O Si O O O O O O Si O O Si O O O Si O O O Si O O O Si O O O O O Si O Si Si Si Si Si Si O O O O O Si Si O O O Si O O Si O Si Si O O Si O Si O O O O Si O O O O O Si O O Hf O O O O O O O O Hf Hf O Hf O O Hf O O O O O O O O O Hf Hf Hf Hf Hf Hf Hf O Hf O O O O O Hf Hf Hf Hf O O O Hf O O O Hf O O O Hf O O O O O Hf Hf O O O O Hf O Hf O O O In In O In In O In O O O O O O O O O In O In O O O O In In In O In In", "tags": "001010011000010001111111000001010000111000110110110101100110010001101110211221221112112121212112221212111221111211212211222211222212122112121221111111111111111111111111111111", "positions_angstrom": [[4.132, 8.754, 5.808], [2.688, 8.373, 5.107], [8.911, 10.24, 13.609], [7.721, 10.191, 6.17], [7.552, 9.823, 12.808], [3.812, 10.216, 6.416], [1.936, 1.716, 5.927], [4.159, 3.236, 10.013], [2.955, 6.796, 15.616], [5.612, 3.394, 6.52], [0.353, 2.418, 8.017], [10.269, 0.332, 6.523], [8.254, 7.881, 8.344], [9.657, 2.883, 10.176], [8.756, 3.938, 7.779], [3.432, 5.638, 8.227], [9.342, 2.672, 8.61], [1.745, 2.2, 10.482], [4.882, 3.908, 15.201], [6.573, 2.208, 10.496], [3.753, 3.752, 14.013], [6.669, 4.756, 10.12], [1.369, 0.217, 14.833], [1.148, 6.402, 9.57], [0.407, 1.832, 6.478], [3.043, 1.366, 8.196], [9.001, 9.326, 8.327], [4.945, 4.82, 6.097], [0.233, 7.231, 5.428], [5.888, 9.031, 10.79], [9.237, 6.753, 5.867], [3.471, 7.638, 9.841], [8.638, 3.799, 6.152], [2.546, 6.866, 8.852], [3.883, 5.871, 6.672], [1.753, 7.31, 5.954], [0.355, 5.984, 10.895], [1.696, 9.199, 15.483], [3.936, 0.764, 10.613], [9.83, 2.774, 5.651], [2.514, 5.866, 5.776], [5.71, 3.415, 8.125], [0.033, 2.652, 12.588], [9.314, 2.833, 13.672], [7.04, 8.724, 5.951], [7.127, 6.356, 12.072], [9.1, 9.674, 15.091], [8.46, 1.379, 8.132], [5.78, 3.409, 9.739], [4.894, 10.022, 12.924], [4.424, 7.41, 6.697], [0.822, 8.593, 12.732], [5.634, 8.903, 5.146], [7.707, 5.918, 10.618], [0.512, 3.066, 11.098], [9.16, 6.843, 7.49], [8.917, 5.226, 5.439], [3.196, 1.942, 9.759], [7.782, 7.271, 9.732], [3.354, 1.25, 6.628], [6.888, 8.104, 7.472], [0.502, 7.202, 11.971], [7.098, 3.296, 5.855], [4.581, 2.198, 6.116], [8.854, 0.055, 7.282], [10.132, 3.079, 15.088], [2.16, 9.369, 12.172], [1.863, 7.658, 7.574], [9.289, 5.566, 10.726], [4.55, 4.346, 12.759], [1.91, 5.601, 15.739], [8.114, 7.74, 5.204], [9.184, 1.682, 24.541], [6.941, 1.706, 19.204], [8.083, 5.174, 20.928], [6.375, 1.679, 24.592], [9.185, 5.184, 24.539], [3.358, 9.408, 15.482], [1.445, 3.43, 22.78], [3.94, 8.68, 24.542], [2.804, 8.745, 20.9], [2.824, 3.389, 19.096], [1.44, 8.639, 19.122], [-0.021, 10.429, 24.168], [0.242, 3.591, 18.788], [4.279, 3.406, 20.485], [3.935, 1.687, 24.537], [8.069, 3.452, 19.079], [7.812, 1.681, 23.068], [5.289, 8.562, 20.157], [3.976, 6.93, 22.583], [0.097, 8.564, 20.64], [9.191, 8.682, 24.542], [5.551, 3.243, 18.693], [5.293, 5.29, 20.281], [3.932, 5.184, 24.543], [6.374, 5.18, 24.593], [3.97, 3.437, 22.582], [6.843, 5.099, 18.774], [5.229, 6.931, 24.168], [6.864, 8.816, 18.747], [2.564, 5.182, 23.066], [9.48, 3.531, 20.531], [9.255, 6.926, 20.466], [4.105, 6.953, 20.5], [6.695, 3.431, 22.779], [-0.018, 6.931, 24.164], [5.388, 1.695, 20.741], [8.567, 8.602, 17.504], [8.106, 1.69, 20.943], [0.116, 5.254, 20.708], [9.221, 3.43, 22.585], [1.564, 5.194, 19.229], [1.41, 1.696, 19.049], [7.812, 5.181, 23.068], [4.184, 10.474, 20.436], [9.224, 10.429, 22.584], [1.125, 5.181, 24.59], [7.545, 6.937, 19.152], [9.45, 10.367, 20.539], [1.125, 1.68, 24.596], [6.381, 8.682, 24.594], [6.698, 10.43, 22.776], [5.224, 3.431, 24.166], [8.029, 1.647, 17.256], [0.242, 10.367, 18.937], [6.7, 6.932, 22.782], [5.232, 10.429, 24.166], [1.448, 10.431, 22.78], [3.975, 10.428, 22.585], [8.099, 8.69, 20.94], [9.225, 6.932, 22.582], [5.503, 0.251, 18.703], [2.567, 8.682, 23.068], [2.561, 1.681, 23.069], [2.823, 1.56, 20.849], [2.811, 5.185, 20.927], [1.451, 6.933, 22.774], [0.148, 6.842, 18.74], [-0.025, 3.43, 24.168], [8.144, 3.914, 13.517], [7.817, 8.681, 23.069], [1.132, 8.679, 24.591], [2.761, 6.963, 18.99], [2.202, 4.8, 17.154], [1.558, 2.226, 15.476], [6.193, 0.492, 11.452], [10.104, 9.652, 12.647], [3.814, 9.25, 10.84], [9.385, 10.51, 16.967], [8.687, 1.344, 13.666], [6.283, 8.199, 12.712], [2.326, 4.415, 14.624], [5.533, 8.703, 17.192], [0.111, 1.747, 20.57], [2.825, 10.335, 18.816], [1.081, 8.861, 16.934], [8.353, 5.197, 17.212], [3.285, 1.852, 16.783], [1.157, 8.243, 14.287], [3.11, 2.239, 13.86], [4.894, 7.097, 16.076], [8.014, 10.443, 19.121], [4.154, 3.777, 17.169], [5.367, 5.602, 17.469], [0.346, 5.93, 15.686], [0.419, 1.632, 17.173], [1.036, 4.582, 11.321], [9.551, 6.924, 16.874], [9.298, 3.31, 17.05], [3.132, 0.199, 13.572], [5.974, 6.901, 14.337], [4.166, 10.439, 17.112], [6.386, 4.96, 13.529]]}, "run_times": ["melt and quench of 2 cells with the learned potential PET-MAD, 64 runs (174 atoms): 3,226 to 5,689 s each on 4 vCPUs (AMD EPYC, Intel Xeon).", "r²SCAN relaxation, 127 runs (174 atoms): 132 to 1,174 s each on 16 vCPUs (AMD EPYC, Intel Xeon).", "HSE06 single point, 4 runs (174 atoms): 539 to 1,012 s each on 16 vCPUs (AMD EPYC, Intel Xeon)."]}